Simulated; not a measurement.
{"formula": "PrCo2Si2", "space_group": "I4/mmm", "property": "magnetic ground state among collinear orders", "method": {"name": "r²SCAN", "program": "our DFT code", "known_error": "On metals of V to Ni other than oxides and halides in our tests, it told rightly whether a magnet has a net moment or is an antiferromagnet in 82 of 96, made strong magnets' net moments 14% too large on average, and gave moments to 13 of 22 that have no magnetic order. Its competing phases and elements may have used one too. Put on one zero, their energies agreed within 0.13 meV per atom in nine of ten, but about one magnetic run in fifty ended in another state."}, "notes": ["The moments are spins alone, and a site's is that within a sphere whose radius is about 0.4 of its atom's shortest bond.", "Pr is calculated as trivalent, with its 4f electrons held in the core, so their moment and levels are left out. Its PAW file is pslibrary's, regenerated with an added f projector that was set by agreement with VASP.", "r²SCAN can give a metal moments that are too large, or that the real one lacks, and can choose the wrong order."], "caution": "Some of these results are doubtful; see the notes after them.", "values": {"magnetic_order_without_4f_moments": "antiferromagnetic", "kind_of_order_is_decided_in_this_method": true, "net_moment_without_4f_moments_μB_per_formula_unit": 0.0, "site_moments_without_4f_moments_μB": {"Co": [0.73, -0.73]}, "list_of_orders": [{"order": "spins opposed in half of the Co–Co pairs at 2.82 Å and none at 4.94 Å", "energy_meV_per_magnetic_atom": -14.4}, {"order": "the ground state's order (spins opposed in half of the Co–Co pairs at 2.82 Å and all at 4.94 Å)", "energy_meV_per_magnetic_atom": -14.2}, {"order": "spins opposed in none of the Co–Co pairs at 2.82 Å and all at 4.94 Å (0.4 μB on Co)", "energy_meV_per_magnetic_atom": -1.9}, {"order": "parallel spins (0.5 μB on Co)", "energy_meV_per_magnetic_atom": 0}, {"order": "spins opposed in all of the Co–Co pairs at 2.82 Å and none at 4.94 Å (0.6 μB on Co)", "energy_meV_per_magnetic_atom": 12.9}]}, "structure": {"cell": {"a": 3.993, "c": 9.862}, "sites": [["Pr", "2a", 0, 0, 0], ["Co", "4d", 0, 0.5, 0.25], ["Si", "4e", 0, 0, 0.3621]], "relaxed_in": "r²SCAN", "starting_structure": "a calculated one from the Materials Project"}, "measured": ["The measured magnetic order of its Pr atoms is antiferromagnetic, k = (0, 0, 1), at low temperature (quoted by Mufti et al., arXiv:1607.01093, 2016). The calculation holds the 4f electrons of Pr in the core, and so leaves out their moments.", "The measured ordered moment of its Pr atoms is 3.19 μB, at 4.2 K, by neutron diffraction, on a powder (Leciejewicz et al., Solid State Communications, 1983). The calculation holds the 4f electrons of Pr in the core, and so leaves out their moments.", "A real order can be non-collinear, or repeat over a longer distance than any of the few arrangements that are calculated.", "An ordered moment that is measured by neutrons includes the orbital part, and in an antiferromagnet is lowered by zero-point fluctuations of the spins, while a calculated one is the spin within a sphere."], "ground_state": {"method": "r²SCAN", "program": "our DFT code", "energy_above_hull_meV_per_atom": 0}, "notes_on_the_results": {"notes": ["By their coarse meshes of k-points, the list's energies can be several meV off.", "Spins are opposed in half of the Co–Co pairs at 2.82 Å and in all at 3.99 Å.", "This is the lowest state found from 17 collinear starts. The list's distances and energies, per Co, are from rougher runs with fewer k-points, on one structure close to the final one. With the two compared states relaxed and with the full k-points, this state lies 19.0 meV per Co below the state without moments. The order that is lowest in the list ends 0.6 meV per Co above this one.", "In its magnetic order, a distortion strains the crystal by up to 1.1%, which is averaged out in the structure that is given."]}}